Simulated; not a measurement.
{"formula": "LaCu2", "space_group": "P6/mmm", "property": "relaxed structure and ground state", "method": {"name": "rev-vdW-DF2", "program": "VASP 6.6.1", "in_general": "The crystal is relaxed with density functional theory in VASP, a plane-wave PAW code, using rev-vdW-DF2, a nonlocal van der Waals functional, with spin. DFT starts from a learned potential's guess (PET-MAD or PET-OMat) where that lies near the starting structure, and from the starting structure too where the guess goes far. A few collinear magnetic orders are tried wherever a moment survives, and the relaxation keeps the starting symmetry unless such an order lowers it. All this is at 0 K, for perfectly ordered crystals, without zero-point energy, spin–orbit coupling or a Hubbard U. VASP gives the energies, forces and stresses, and our own optimiser moves the atoms and the cell, with the stress corrected for the finite cutoff."}, "values": {"volume_Å3_per_atom": 20.49, "density_g_per_cm3": 7.19, "formation_energy_eV_per_atom": -0.242, "band_gap_eV": 0.0, "magnetic_order": "none"}, "structure": {"cell": {"a": 4.315, "c": 3.812}, "sites": [["La", "1a", 0, 0, 0], ["Cu", "2d", "1/3", "2/3", 0.5]], "relaxed_in": "rev-vdW-DF2", "starting_structure": "a measured one from the Crystallography Open Database", "before_relaxation": {"space_group": "P6/mmm", "cell": {"a": 4.345, "c": 3.819}, "sites": [["La", "1a", 0, 0, 0], ["Cu", "2d", "1/3", "2/3", 0.5]]}}, "measured": ["Measured at an unlisted temperature: a = 4.345 Å and c = 3.819 Å (Cirafici and Palenzona, Journal of the Less-Common Metals 53, 199, 1977; COD 1524225). The relaxed volume is 1.6% smaller."], "notes_on_the_results": {"notes": ["Relaxed LaCu₂: space group P6/mmm, 3 atoms in the primitive cell, 20.49 Å³ per atom, 7.19 g/cm³", "Neighbours: La has 12 Cu at 3.14 Å and 2 La at 3.81 Å. Cu has 3 Cu at 2.49 Å and 6 La at 3.14 Å.", "Formation energy: −0.242 eV per atom, from double hcp La (space group P6_3/mmc) and fcc Cu (space group Fm-3m).", "Magnetism: no moments. No lower state came from starting with parallel spins.", "Band gap (rev-vdW-DF2): none, so it is a metal. The density of states at the Fermi level, averaged over about 0.1 eV, is 0.64 per eV per atom."]}, "run_times": {"this_calculation": ["VASP, rev-vdW-DF2 single point, 3 runs (3 atoms, light settings): from 23 s (576 k-points) to 34 s (576 k-points, spin-polarised) on 16 vCPUs, summing to 81 s.", "The learned potential PET-OMat, finite-difference Hessian to precondition DFT's relaxation, 2 runs (3 atoms): 10 to 13 s each on 4 vCPUs (AMD EPYC).", "VASP, rev-vdW-DF2 relaxation, 2 runs (3 atoms, 3 steps): 65 s (392 k-points) and 1.8 min (2,058 k-points) on 16 vCPUs.", "VASP, rev-vdW-DF2 single point with band energies (3 atoms, 810 k-points, bands at 152 k-points): 33 s on 16 vCPUs (AMD EPYC).", "Together these used 78 vCPU-minutes."]}}